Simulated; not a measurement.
{"formula": "Mn3Pt", "space_group": "Pmmn", "property": "magnetocrystalline anisotropy and orbital moments", "method": {"name": "r²SCAN with spin–orbit coupling, in the projected form, by second variation, summed by tetrahedra, without the spins' canting", "program": "dft", "known_error": "On 20 ferromagnetic metals in our tests, given their measured structures and orders, it had the measured easy direction for 16 and the anisotropy constant within a factor of two for 10, but another order can reverse its sign. r²SCAN has no unique form for spins that can tilt. On 60 random magnets with small cells, in the DFT code but with smearing, older PAW data and coarser k-meshes, the spin–orbit part in its multicollinear form, which we trust less, differed from the projected form's by a median of 21%, and had the other sign for 6."}, "notes": ["With so heavy an element, second variation can be a third off a self-consistent result.", "The anisotropy is for 0 K, and includes the dipolar energy. We haven't tested the orbital moments against measurements.", "The remaining notes are on the crystal's structure and ground state.", "r²SCAN can give a metal moments that are too large, or that the real one lacks, and can choose the wrong order.", "r²SCAN's large moments on Mn made several metals' volumes over 5% too large in our tests."], "caution": "The crystal's structure or ground state is in some doubt; see the notes after the results.", "structure": {"origin_choice": 2, "cell": {"a": 3.805, "b": 7.62, "c": 4.027}, "sites": [["Mn", "2a", 0.25, 0.25, 0.2276], ["Mn", "4e", 0.25, 0.5012, 0.7369], ["Pt", "2b", 0.25, 0.75, 0.2546]], "relaxed_in": "r²SCAN", "starting_structure": "a calculated one from the Alexandria database"}, "values": {"anisotropy_constant_MJ_per_m3": 1.86, "anisotropy_energy_meV_per_magnetic_atom": 0.23, "easy_axis": "b", "direction_is_clear_of_the_k_point_error": true, "orbital_moments_μB": {"spins along b": {"Mn1": 0.027, "Mn2": 0.015, "Pt": 0.031}, "spins along c": {"Mn1": 0.02, "Mn2": 0.014, "Pt": 0.03}}}, "ground_state": {"method": "r²SCAN", "program": "dft", "energy_above_hull_meV_per_atom": 0, "magnetic_order": "antiferromagnetic"}, "notes_on_the_results": {"notes": ["In the calculated order, spins are opposed in all of the Mn1–Mn2 pairs at 2.69 Å and in all of the Mn2–Mn2 pairs at 2.69 Å. An element's sites are numbered as they come in the structure. The real crystal's pattern can be another.", "Spin–orbit coupling is added to the collinear state by second variation. In r²SCAN the spin moments within atomic spheres are Mn1 ±3.80, Mn2 ±3.91, Pt ±0.15 μB.", "The easiest direction is b. Spins along c cost 0.226 meV per magnetic atom more, and along a, the hardest, 0.230. The barrier between the first two is K = 1.86 MJ/m³, to within about 0.18 from the k-points and how they are summed.", "In meV per magnetic atom, the energy along c less that along b is made of +0.252 from spin–orbit coupling in second variation with smearing, +0.006 from removing the smearing and −0.032 from the dipolar fields between the atoms (without a sample's shape). Half the change in each element's spin–orbit energy is Mn +0.093, Pt +0.131. That splits what two elements cause together equally between them, and would add up to the first part if second order were exact.", "Orbital moments are means over a site's atoms, projected on orthogonalised (Löwdin) atomic orbitals, in second variation, and positive where parallel to the atom's spin.", "The dipolar part is summed over the spin density of the run without spin–orbit coupling. It leaves out each atom's field on itself, taking an atom to be all the points that lie nearest to it. With touching spheres as the atoms, it would be −0.033 meV per magnetic atom, in place of −0.032.", "In its projected form, r²SCAN sees the spin density only along the direction that is being tested, so a tilt of the spins away from that direction has no exchange field. Symmetry lets the spins cant when they lie along some of these directions. The projected form leaves out the energy of that canting, which can exceed the whole anisotropy, and reverse its sign.", "The finest k-mesh has 6,750 points. The directions' energies are summed on it by tetrahedra, which have no smearing but converge more slowly with the k-mesh. The density, the spin and orbital moments and the elements' shares have a Gaussian smearing of 0.1 eV. The PAW data and the cutoff, of 627 eV, are the defaults of the DFT code.", "The remaining notes are on the crystal's structure and ground state.", "The crystal's relaxation moved far from the starting structure."]}, "run_times": {"this_property": ["r²SCAN single point (16 atoms, 250 k-points, spin-polarised): 29 s on 8 vCPUs (Intel Xeon).", "NumPy and SciPy, dipolar sum over the spin density: 5 s on 8 vCPUs (Intel Xeon).", "r²SCAN single point with force-theorem magnetic anisotropy, continued from the converged state, 2 runs (16 atoms, 250 k-points, spin-polarised): 11 min (2,000-point k-mesh for the non-self-consistent bands) and 23 min (6,750-point k-mesh for the non-self-consistent bands) on 8 vCPUs (Intel Xeon).", "Together these used 4.6 vCPU-hours."]}}